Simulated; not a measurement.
{"material": "amorphous InGaZnO₄", "defect": "Cu in place of In", "method": "These results are calculated by density functional theory, in the hybrid HSE06 unless a key names another functional. The film is modelled by 6 periodic cells, with no surface, which were chosen from 8 for a low energy and a wide gap. First the learned potential PET-MAD-S 1.6 quenched them from the melt at about 60 K/ps, with springs to keep hot anions from pairing. r²SCAN then aged each by keeping whichever of over 100 local disturbances lowered it, and r²SCAN+rVV10 relaxed it to zero stress. Plain r²SCAN then relaxed its atoms once more. Each site is a random In atom of a cell. The film only relaxes about the defect, and isn't melted or annealed with it, so an impurity that was there during growth may be bonded otherwise. Our plane-wave PAW DFT code relaxed each charge at fixed volume and spin, first in r²SCAN (500 eV) from distorted starts and from the neighbouring charges' structures, and then in HSE06 (450 eV) from the best of those, at the k-point (¼, ¼, ¼), with Γ too for the band edges. Spin–orbit coupling and zero-point motion are left out. Charged cells have Kumagai and Oba's correction, and vertical levels that of Gake et al., both in our own code, with the film's dielectric constants from perturbation theory in r²SCAN, at Γ in one to three of its cells.", "known_error": "In our tests, mostly on vacancies, H and main-group guests in oxides and nitrides, a site's thermodynamic level in HSE06 moved by 0.05 eV in VASP at the same structures (root mean square), by 0.2 in a cell four times as large, and by 0.2 with 60% more starts, which moved a mean of six sites by 0.1. Most hardly moved, and a few by 1 eV or more. Those starts moved HSE06's vertical levels by 0.4 eV, and formation energies in both HSE06 and r²SCAN by 0.2, apart from two sites in Si₃N₄. Where we compared them, HSE06's gaps of such cells lay from about 1.5 eV under measured ones (SiO₂ and AlN) to about 1 over (Nb₂O₅), so whether a level near an edge is in a real film's gap isn't settled.", "check_against_measurements": "In HSE06, eleven vertical levels in amorphous oxides were 0.9 eV from measured absorption, photoemission and detrapping energies (root mean square), which misses our bar of 0.6, though an absorption also has the attraction that these leave out. The error in a change was 1.2 eV, against 2.1 for predicting none. HSE06's thermodynamic levels in two silicate glasses failed against redox potentials in melts: under 80% of pairs were in order, and changes were worse than predicting none. A melt compensates each charge and these cells don't, and the errors follow the defect's charge, by about 1 eV for each unit.", "definitions": "A level is the Fermi level at which two relaxed charges are equal in energy, whatever barrier lies between them. A vertical level keeps the atoms of its first charge, and has no attraction between electron and hole. Each method's edges are its own highest filled and lowest empty levels of the same cell with nothing added. They can be tail states, and they and the film's own traps can lie on the miscoordinated atoms that a fast quench leaves. U is the level at which a charge gains an electron less that at which it loses one. It is given only at sites where every carrier is on or beside the defect, and the spin on the Cu changes in both steps with no bond between anions made or broken, so its mean needn't be the difference of the mean levels. A carrier counts as spread if under about half of it lies in a sphere of 15 atoms' volume. So small a cell can't hold a shallow, hydrogen-like state. A state with no unpaired electron is spin-restricted. Each method has its own state of each charge, which is the lowest that it found, except that one with a spread carrier has to be 0.7 eV lower to count, and one with a carrier trapped elsewhere 0.5 eV. Charges that weren't tried can be lower, as the film itself can trap further carriers. A bond is any contact within 0.45 Å of the covalent radii's sum that no third atom bridges at over 80°. Formation energies have the Fermi level at the method's own valence edge, and exchange atoms with fcc Cu and tetragonal In. They leave out what the glass itself gained, where undoing the defect shows a gain. If the Cu held all the change, its formal valence would be the charge plus 3. An atom's spin or share is that in its Voronoi cell.", "charges_tried": ["+1", "0", "−1", "−2"], "site": "3 of 6", "place_angstrom": [7.76, 2.2, 4.61], "bonds_of_the_In_that_was_there_in_r2scan": "O at 2.08, O at 2.11, O at 2.14, O at 2.20, O at 2.28, O at 2.30 Å", "the_host_cells_atoms_by_number_of_bonds_in_r2scan": {"Ga": {"4": 9, "5": 6}, "In": {"5": 5, "6": 10}, "O": {"3": 24, "4": 36}, "Zn": {"4": 10, "5": 5}}, "structure_before_relaxing_made_from_the_r2scan_host": {"lattice_angstrom": [[11.193, -0.262, -0.136], [-0.263, 10.803, -0.078], [-0.131, -0.079, 10.673]], "positions_angstrom": {"Ga1": [0.13, 7.38, 0.63], "Ga2": [2.57, 9.74, 6.59], "Ga3": [3.86, 1.04, 4.49], "Ga4": [5.54, 6.13, 0.78], "Ga5": [6.96, 1.76, 7.5], "Ga6": [9.32, 9.32, 11.38], "Ga7": [7.17, 3.53, 2.09], "Ga8": [4.3, 9.15, 3.38], "Ga9": [9.48, 0.46, 6.67], "Ga10": [1.56, 3.1, 3.45], "Ga11": [9.74, 8.74, 3.86], "Ga12": [3.21, 8.13, 0.65], "Ga13": [6.94, 7.1, 3.56], "Ga14": [5.36, 2.3, 10.32], "Ga15": [8.97, 8.47, 6.85], "In16": [2.09, 1.77, 6.79], "In17": [4.68, 3.79, 7.03], "In18": [1.55, 6.71, 3.29], "In19": [4.29, 6.9, 5.77], "In20": [10.52, 3.91, 1.05], "In21": [4.56, 4.21, 3.6], "In22": [0.8, 10.43, 9.0], "In23": [10.08, 5.67, 8.34], "In24": [3.47, 1.12, 1.37], "In25": [7.38, 5.16, 6.05], "In26": [1.71, 4.87, 6.41], "In27": [4.36, 10.01, 8.98], "In28": [6.05, 9.75, 5.97], "In29": [10.47, 2.58, 8.89], "O30": [6.67, 5.79, 10.16], "O31": [5.87, 8.57, 9.52], "O32": [6.16, 5.68, 4.44], "O33": [0.9, 1.2, 2.87], "O34": [2.98, 0.22, 8.07], "O35": [9.38, 7.53, 10.98], "O36": [10.04, 7.03, 6.79], "O37": [8.85, 4.21, 4.88], "O38": [2.71, 8.86, 9.72], "O39": [5.22, -0.16, 4.45], "O40": [5.42, 5.82, 7.2], "O41": [2.51, 4.77, 2.8], "O42": [8.6, 4.72, 1.95], "O43": [3.66, 4.84, 5.39], "O44": [9.15, 9.92, 8.02], "O45": [8.77, 7.16, 3.83], "O46": [5.62, 4.69, 1.85], "O47": [3.22, 7.77, 4.12], "O48": [0.42, 6.83, 9.6], "O49": [-0.2, 3.56, 3.12], "O50": [3.35, 2.34, 3.22], "O51": [8.77, 1.85, 7.92], "O52": [-0.13, 6.12, 1.99], "O53": [9.45, 4.27, 9.84], "O54": [0.45, 5.91, 4.91], "O55": [8.03, 5.49, 7.95], "O56": [7.86, 10.2, 0.2], "O57": [9.86, 1.55, 5.19], "O58": [4.2, 8.91, 6.79], "O59": [9.37, 9.59, 5.44], "O60": [5.9, 2.95, 8.68], "O61": [3.92, 3.08, 0.32], "O62": [7.15, 2.77, 0.35], "O63": [11.04, 4.04, 7.35], "O64": [5.83, 8.32, 4.36], "O65": [7.58, 0.6, 5.98], "O66": [0.3, 1.29, 7.91], "O67": [6.65, 3.17, 6.26], "O68": [9.58, 9.92, 2.47], "O69": [3.78, 6.37, 0.36], "O70": [10.19, 1.86, 0.18], "O71": [6.25, 0.13, 8.1], "O72": [2.97, 10.47, 2.74], "O73": [1.63, 8.0, 1.54], "O74": [8.46, 1.89, 2.61], "O75": [1.28, 3.08, 5.32], "O76": [-0.26, 9.97, 10.75], "O77": [1.03, 9.05, 7.35], "O78": [1.89, 1.07, 10.51], "O79": [2.33, 6.77, 6.89], "O80": [4.07, 2.02, 6.03], "O81": [2.71, 3.54, 7.93], "O82": [0.37, 8.59, 4.12], "O83": [4.63, 8.82, 1.57], "O84": [7.16, 8.22, 7.02], "O85": [6.14, 2.79, 3.45], "O86": [6.78, 7.31, 1.72], "O87": [5.08, 0.62, 0.07], "O88": [1.14, 3.99, 0.0], "O89": [2.34, 0.1, 5.33], "Zn90": [9.83, 5.36, 3.58], "Zn91": [2.28, 2.82, 9.67], "Zn92": [7.39, 9.79, 8.87], "Zn93": [10.49, 3.36, 5.53], "Zn94": [0.44, 1.03, 1.0], "Zn95": [2.74, 4.76, 0.84], "Zn96": [8.29, 6.26, 0.84], "Zn97": [6.44, 6.92, 8.48], "Zn98": [6.34, 9.05, 0.74], "Zn99": [7.48, 4.16, 9.4], "Zn100": [1.2, 10.24, 3.52], "Zn101": [8.39, 1.27, 0.77], "Zn102": [10.22, 1.29, 3.25], "Zn103": [0.48, 7.66, 5.94], "Zn104": [1.86, 7.53, 8.55], "Cu105": [7.76, 2.2, 4.61]}}, "gap_in_hse06_ev": 2.7, "gap_in_r2scan_ev": 1.5, "levels": [{"charges": "+1/0", "above_valence_edge_in_hse06_ev": 1.07, "below_conduction_edge_in_hse06_ev": 1.63, "above_valence_edge_in_r2scan_ev": -0.54}, {"charges": "0/−1", "above_valence_edge_in_hse06_ev": 1.04, "below_conduction_edge_in_hse06_ev": 1.67, "above_valence_edge_in_r2scan_ev": 0.72}, {"charges": "−1/−2", "above_valence_edge_in_hse06_ev": 3.72, "below_conduction_edge_in_hse06_ev": -1.02, "above_valence_edge_in_r2scan_ev": 2.68, "notes_on_hse06": ["Here it lies above the conduction edge, so charge −2 is at best metastable."]}, {"charges": "+1/−1", "above_valence_edge_in_hse06_ev": 1.05, "below_conduction_edge_in_hse06_ev": 1.65, "above_valence_edge_in_r2scan_ev": 0.09}], "vertical_levels": [{"from_charge": "+1", "to_charge": "0", "above_valence_edge_in_hse06_ev": 3.18, "below_conduction_edge_in_hse06_ev": -0.48, "notes_on_hse06": ["Here it lies within the conduction band."]}, {"from_charge": "0", "to_charge": "−1", "above_valence_edge_in_hse06_ev": 2.15, "below_conduction_edge_in_hse06_ev": 0.55}, {"from_charge": "−1", "to_charge": "0", "above_valence_edge_in_hse06_ev": 0.07, "below_conduction_edge_in_hse06_ev": 2.63}, {"from_charge": "−2", "to_charge": "−1", "above_valence_edge_in_hse06_ev": 2.6, "below_conduction_edge_in_hse06_ev": 0.1}], "u_by_charge_in_hse06_ev": {"−1": 2.69}, "states_in_hse06": [{"charge": "+1", "unpaired_electrons": 1, "carriers": "on or beside the defect", "lowest_of_the_charges_tried_at_fermi_levels": "below 1.05 eV", "formation_energy_in_r2scan_ev": 3.95, "correction_included_in_hse06_ev": 0.1, "bonds_of_the_added_Cu": "O at 1.88, O at 1.89, O at 1.96, O at 2.12 Å", "new_bonds_between_anions": ["O67–O85 at 1.44 Å"], "atoms_with_most_spin": [{"atom": "Cu105", "spin": 0.77}], "other_minima": [{"uncorrected_energy_over_this_in_hse06_ev": 0.52, "unpaired_electrons": 1, "carriers": "some trapped elsewhere in the film"}, {"uncorrected_energy_over_this_in_hse06_ev": 0.67, "unpaired_electrons": 1, "carriers": "some trapped elsewhere in the film"}, {"uncorrected_energy_over_this_in_hse06_ev": 1.02, "unpaired_electrons": 3, "carriers": "some trapped elsewhere in the film"}, {"uncorrected_energy_over_this_in_hse06_ev": 1.1, "unpaired_electrons": 1}, {"uncorrected_energy_over_this_in_hse06_ev": 1.15, "unpaired_electrons": 3, "carriers": "some trapped elsewhere in the film"}, {"uncorrected_energy_over_this_in_hse06_ev": 1.3, "unpaired_electrons": 3, "carriers": "some trapped elsewhere in the film"}], "unpaired_electrons_tried_in_either_method": [1, 3], "starts": {"HSE06": 7, "r²SCAN": 26}, "largest_force_ev_per_angstrom": 0.05, "relaxed_positions_of_atoms_that_moved_over_0.15_angstrom": {"Ga3": [3.82, 1.16, 4.63], "Ga4": [5.59, 5.83, 0.94], "Ga5": [6.86, 1.75, 7.22], "Ga7": [7.39, 3.51, 2.11], "Ga9": [9.27, 0.38, 6.41], "In17": [4.49, 3.85, 7.16], "In19": [4.13, 6.87, 5.85], "In21": [4.46, 4.26, 3.75], "In22": [0.96, 10.42, 9.11], "In25": [7.23, 5.42, 6.05], "In26": [1.48, 4.84, 6.32], "In29": [10.33, 2.49, 8.87], "O30": [6.65, 5.65, 10.26], "O32": [5.93, 6.04, 4.53], "O37": [8.78, 4.59, 5.02], "O38": [2.84, 8.72, 9.66], "O39": [5.29, 0.12, 4.42], "O44": [8.97, 9.98, 7.83], "O45": [8.77, 7.23, 3.63], "O46": [5.76, 4.41, 2.14], "O47": [3.36, 7.77, 4.04], "O50": [3.51, 2.36, 3.23], "O51": [8.7, 1.99, 7.61], "O57": [10.18, 1.47, 5.29], "O59": [9.22, 9.53, 5.33], "O60": [5.96, 2.91, 8.53], "O64": [6.07, 8.78, 4.0], "O65": [7.47, 0.61, 5.77], "O66": [0.51, 1.39, 8.25], "O67": [6.4, 3.29, 5.97], "O68": [9.57, 10.09, 2.45], "O69": [3.86, 6.25, 0.58], "O74": [8.03, 1.86, 2.74], "O75": [1.43, 3.05, 5.29], "O78": [2.01, 1.0, 10.66], "O79": [2.18, 6.73, 6.86], "O80": [4.05, 2.0, 6.24], "O81": [2.57, 3.59, 7.98], "O83": [4.62, 8.95, 1.46], "O84": [7.12, 7.96, 6.73], "O85": [6.09, 3.01, 4.59], "O86": [6.68, 7.18, 1.72], "O88": [1.18, 3.88, 0.11], "Zn93": [9.75, 3.23, 5.85], "Zn98": [6.37, 8.89, 0.69], "Zn102": [10.15, 1.42, 3.38], "Cu105": [6.83, 1.12, 3.99]}}, {"charge": "0", "unpaired_electrons": 0, "carriers": "on or beside the defect", "formation_energy_in_r2scan_ev": 3.41, "bonds_of_the_added_Cu": "O at 1.74, O at 1.85, O at 1.90, O at 1.91 Å", "other_minima": [{"uncorrected_energy_over_this_in_hse06_ev": 0.46, "unpaired_electrons": 2}], "unpaired_electrons_tried_in_either_method": [0, 2], "starts": {"HSE06": 2, "r²SCAN": 15}, "largest_force_ev_per_angstrom": 0.019, "relaxed_positions_of_atoms_that_moved_over_0.15_angstrom": {"Ga9": [9.39, 0.36, 6.53], "In21": [4.45, 4.3, 3.59], "In22": [1.01, 10.41, 9.12], "O32": [6.08, 5.85, 4.49], "O37": [8.95, 4.34, 5.01], "O57": [10.42, 1.33, 5.42], "O59": [9.19, 9.49, 5.35], "O62": [7.13, 2.71, 0.49], "O64": [6.03, 8.58, 4.13], "O65": [7.64, 0.7, 5.79], "O66": [0.61, 1.45, 8.33], "O67": [6.57, 2.99, 6.08], "O70": [10.08, 1.86, 0.35], "O71": [6.33, 0.11, 7.96], "O74": [8.22, 1.75, 3.0], "O78": [1.96, 1.0, 10.7], "O85": [6.16, 3.0, 3.55], "Zn93": [10.29, 3.22, 5.74], "Zn101": [8.33, 1.21, 1.04], "Zn102": [10.12, 1.43, 3.49], "Cu105": [7.16, 2.0, 4.57]}}, {"charge": "−1", "unpaired_electrons": 1, "carriers": "on or beside the defect", "lowest_of_the_charges_tried_at_fermi_levels": "above 1.05 eV", "formation_energy_in_r2scan_ev": 4.14, "correction_included_in_hse06_ev": 0.2, "bonds_of_the_added_Cu": "O at 1.82, O at 1.90, O at 2.06, O at 2.11 Å", "atoms_with_most_spin": [{"atom": "Cu105", "spin": 0.73}], "unpaired_electrons_tried_in_either_method": [1], "starts": {"HSE06": 1, "r²SCAN": 13}, "largest_force_ev_per_angstrom": 0.008, "relaxed_positions_of_atoms_that_moved_over_0.15_angstrom": {"Ga9": [9.33, 0.37, 6.51], "In22": [0.98, 10.43, 9.12], "In25": [7.36, 5.0, 6.0], "O33": [0.76, 1.25, 2.95], "O37": [8.99, 4.32, 5.01], "O57": [10.35, 1.32, 5.38], "O59": [9.16, 9.47, 5.34], "O64": [5.91, 8.42, 4.28], "O66": [0.63, 1.47, 8.32], "O67": [6.52, 3.06, 6.12], "O74": [8.26, 1.81, 2.81], "O78": [1.95, 1.0, 10.7], "O85": [5.96, 2.78, 3.37], "Zn93": [10.31, 3.19, 5.74], "Zn101": [8.36, 1.23, 0.94], "Zn102": [10.07, 1.47, 3.45], "Cu105": [7.06, 1.85, 4.49]}}, {"charge": "−2", "unpaired_electrons": 0, "carriers": "on or beside the defect", "formation_energy_in_r2scan_ev": 6.82, "correction_included_in_hse06_ev": 0.68, "bonds_of_the_added_Cu": "O at 1.89, O at 1.90, O at 2.27 Å", "other_minima": [{"uncorrected_energy_over_this_in_hse06_ev": 0.08, "unpaired_electrons": 2, "carriers": "some away from the defect"}], "unpaired_electrons_tried_in_either_method": [0, 2], "starts": {"HSE06": 2, "r²SCAN": 12}, "largest_force_ev_per_angstrom": 0.016, "relaxed_positions_of_atoms_that_moved_over_0.15_angstrom": {"Ga5": [6.92, 1.81, 7.32], "Ga7": [7.24, 3.4, 2.16], "Ga9": [9.28, 0.39, 6.46], "In22": [0.98, 10.45, 9.12], "In24": [3.59, 1.17, 1.45], "In25": [7.41, 4.99, 6.0], "O33": [0.74, 1.26, 2.93], "O37": [9.05, 4.37, 5.02], "O39": [5.1, -0.23, 4.56], "O44": [9.15, 10.01, 7.88], "O51": [8.75, 1.9, 7.74], "O57": [10.33, 1.31, 5.34], "O59": [9.11, 9.47, 5.32], "O66": [0.65, 1.5, 8.31], "O67": [6.45, 3.2, 6.19], "O78": [1.97, 1.01, 10.7], "O85": [5.91, 2.61, 3.19], "Zn93": [10.33, 3.19, 5.69], "Zn100": [1.12, 10.36, 3.58], "Zn102": [10.05, 1.49, 3.41], "Cu105": [6.99, 1.5, 4.28]}}]}